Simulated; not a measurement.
{"formula": "MgF2", "space_group": "P4_2/mnm", "property": "the gap and the moments in HISS, a hybrid with two range separations", "method": {"name": "a middle-range hybrid, starting from the crystal as relaxed in r²SCAN", "program": "dft", "run_in": "HISS", "in_general": "HISS has exact exchange only at middle range (Lucero et al., 2012). Spin–orbit coupling and zero-point motion are left out. Allowing for those, in our tests it usually beat HSE06 in main-group semiconductors above 1.5 eV (tetrahedral ones mostly within 0.3), copper and silver halides, and wide-gap ionic crystals, though there it stays too narrow. Narrower gaps were too wide, and transition-metal oxides' by up to 3 eV. The DFT code gives the levels and the moments, and our own scripts find the band edges among them.", "caveats": ["The authors of HISS fitted its three parameters partly to the band gaps of a small set of solids, and this crystal may have been among them."]}, "notes": ["The DFT code calculated the crystal as relaxed in r²SCAN, with no atom moved, in HISS, which has exact exchange only at middle range, on PBE: at most 36%, where two electrons are 0.8 Å apart, and none where they meet or are far apart."], "structure": {"cell": {"a": 4.622, "c": 3.047}, "sites": [["Mg", "2a", 0, 0, 0], ["F", "4f", 0.3029, 0.3029, 0]], "relaxed_in": "r²SCAN", "starting_structure": "a measured one from the Crystallography Open Database"}, "values": {"band_gap_by_HISS_in_eV": 10.8, "excess_of_the_least_direct_gap_over_the_band_gap_by_HISS_in_eV": 0}, "notes_on_the_results": {"notes": ["Band gap (HISS): 10.80 eV, direct, at Γ. r²SCAN's own gap is 8.07 eV, and direct."]}, "run_times": {"this_calculation": ["HISS single point with band energies (6 atoms, 108 k-points, bands at 3 k-points): 8 s on 16 vCPUs (Intel Xeon)."]}}